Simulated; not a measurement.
{"formula": "Sc8RuZn2", "space_group": "C2/m", "property": "Bader charges", "method": {"name": "r²SCAN, with Bader's analysis of the density", "program": "our DFT code", "known_error": "In our tests on over 100 crystals, our DFT code's and VASP's mean charges of an element differed by 0.01 e in the median, and by about 0.3 e at most, in perchlorates, where our DFT code's match a calculation with all the electrons."}, "notes": ["Sites are numbered by element in the order of the structure's list, and are given only where an element's atoms differ by 0.05 e or more.", "A Bader charge is not an oxidation state: in a salt it's usually smaller, and in an alloy it also counts how the atoms share the space.", "Our own script averages the atoms' charges, and gives any maximum of the density on a bond between two like atoms of a non-metal or metalloid to those atoms.", "Electrons between the atoms, as in an electride, count as an atom's unless the density has a maximum there."], "caution": "The crystal's structure or ground state is in some doubt; see the notes after the results.", "values": {"mean_charges_e": {"Sc": 1.18, "Ru": -4.03, "Zn": -2.72}, "charges_of_unlike_sites_e": {"Sc1": 1.05, "Sc2": 1.27, "Sc3": 1.19, "Sc4": 1.23}, "mean_basin_volumes_Å3": {"Sc": 14.6, "Ru": 42.6, "Zn": 35.1}}, "structure": {"cell": {"a": 16.03, "b": 4.826, "c": 6.315, "beta": 109.76}, "sites": [["Sc", "4i", 0.0918, 0, 0.438], ["Sc", "4i", 0.161, 0, 0.9651], ["Sc", "4i", 0.3057, 0, 0.7034], ["Sc", "4i", 0.4765, 0, 0.213], ["Ru", "2a", 0, 0, 0], ["Zn", "4i", 0.3194, 0, 0.2944]], "relaxed_in": "r²SCAN", "starting_structure": "a calculated one from the Alexandria database"}, "ground_state": {"method": "r²SCAN", "program": "our DFT code", "energy_above_hull_meV_per_atom": 15, "magnetic_order": "ferromagnetic", "kind_of_order_is_decided_in_this_method": false}, "notes_on_the_results": {"notes": ["The remaining notes are on the crystal's structure and ground state.", "The magnetic order is undecided, since the lowest states are too close to rank with confidence. DFT often gives a metal weak moments that the real one lacks, so this one's may not be real."]}, "run_times": {"this_property": ["Our DFT code, r²SCAN single point with Bader charges (11 atoms, 432 k-points, spin-polarised): 57 s on 16 vCPUs (AMD EPYC)."]}}